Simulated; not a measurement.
{"formula": "Mg3N2", "space_group": "R-3c", "property": "refractive index and optical absorption", "method": {"name": "r²SCAN by independent particles, moved to HSE06's gap, without excitons, local fields, phonons or spin–orbit coupling", "program": "dft", "known_error": "In our tests on 54 crystals with direct gaps over 1.2 eV, it missed the refractive index measured below the gap by 3% on average, while Abbe numbers were about a quarter too high, and absorption near the edge was often only half the measured."}, "notes": ["The onsets share the error of HSE06's gap. In our tests on 150 semiconductors to which it gave 1 to 4 eV, HSE06 missed the measured gap by 0.3 eV on average, and was up to about 1 eV too narrow in ionic ones.", "The remaining notes are on the crystal's structure and ground state.", "The gap in r²SCAN is typically 20 to 30% too narrow, by our tests."], "caution": "The crystal's structure or ground state is in some doubt; see the notes after the results.", "values": {"refractive_index_at_long_wavelengths": 2.24, "electronic_permittivity": 5.02, "refractive_index_at_589_nm": 2.4, "refractive_index_at_589_nm_by_polarisation": {"across c": 2.32, "along c": 2.56}, "birefringence_at_long_wavelengths": 0.144, "birefringence_at_589_nm": 0.248, "abbe_number": null, "onset_of_direct_absorption_at_1_per_μm_eV": 2.37, "onset_above_band_gap_eV": 0.06, "onset_of_direct_absorption_at_10_per_μm_eV": 3.34, "direct_absorption_at_589_nm_per_μm": 0, "efficiency_of_an_ideal_solar_cell_0.5_μm_thick_by_direct_absorption_percent": 14.3}, "measured": ["Measured on Mg3N2 (Ia-3): refractive index 2.3 (film, at 886 nm, spectroscopic ellipsometry)."], "structure": {"cell": {"a": 5.386, "c": 14.277}, "sites": [["Mg", "18e", 0.2988, 0, 0.25], ["N", "12c", 0, 0, 0.1449]], "relaxed_in": "r²SCAN", "starting_structure": "a calculated one from the Alexandria database"}, "ground_state": {"method": "r²SCAN", "program": "dft", "energy_above_hull_meV_per_atom": 56, "magnetic_order": "none"}, "notes_on_the_results": {"notes": ["Every transition is moved up by 0.49 eV, which makes the least direct gap 2.31 eV, as in HSE06. That is also its band gap.", "The transition across r²SCAN's least direct gap, at Γ, is allowed: its Kane energy 2|p|²/m is 3.64 eV, as a mean over polarisations (0.00 across c and 11 along c).", "Some polarisation reaches 1 per μm at 2.31 eV, and at 2.76 eV all of them do, a spread of 0.45 eV. By axis, it is first reached at 2.76 eV across c and 2.31 eV along c.", "Up to 9 eV, the mean ε₂, smoothed, has peaks of 7.8 at 5.3 eV, 5.9 at 6.7 eV and 6.2 at 7.9 eV.", "The mean index rises by 0.1540 from 656 to 486 nm, for an Abbe number of 9.1, which doesn't count, since the crystal absorbs at or near those wavelengths.", "Sunlight (AM1.5G) offers 8.8 mA/cm² above the band gap of 2.31 eV, of which a film 500 nm thick on a mirror, with no reflection at its front, absorbs 7.7. With only the radiative loss of a perfect absorber with that gap, a film's efficiency would be 14.3%.", "The remaining notes are on the crystal's structure and ground state.", "The crystal lies 56 meV per atom above another structure of this formula, one from the Materials Project in space group Ia-3."]}, "run_times": {"this_property": ["HSE06 single point with band energies (10 atoms, 108 k-points, bands at 3 k-points): 12 s on 16 vCPUs (AMD EPYC).", "r²SCAN single point with independent-particle optics, 2 runs (10 atoms, 162 k-points): 6 s (1 k-point for the optics, 15 empty bands) and 3.9 min (28 empty bands) on 4 vCPUs (AMD EPYC).", "Together these used 19 vCPU-minutes."]}}